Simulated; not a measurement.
{"formula": "TlIBr", "space_group": "I4/mmm", "property": "refractive index and optical absorption", "method": {"name": "r²SCAN with spin–orbit coupling, by independent particles, with the shift that would give HSE06's gap without the coupling, and without excitons, local fields or phonons", "program": "dft", "known_error": "In our tests it missed 15 measured gaps of compounds of Tl, Pb or Bi by 0.4 eV on average, mostly too low, and eight refractive indices were 4% too high."}, "notes": ["Each transition is smeared by 0.1 eV, which limits how well an onset is placed.", "Local fields, which are strong in a molecule or a molecular ion, would lower the index most along its bonds, and can halve the birefringence.", "The remaining notes are on the crystal's structure and ground state.", "The gap of a halide in r²SCAN+rVV10 is typically 25 to 35% too narrow, by our tests.", "With spin–orbit coupling a gap in r²SCAN+rVV10 is usually too narrow, so it needn't be nearer the real one than the gap without."], "values": {"refractive_index_at_long_wavelengths": 2.42, "electronic_permittivity": 5.84, "refractive_index_at_589_nm": 2.74, "refractive_index_at_589_nm_by_polarisation": {"across c": 2.2, "along c": 3.6}, "birefringence_at_long_wavelengths": 0.895, "birefringence_at_589_nm": 1.402, "abbe_number": null, "onset_of_direct_absorption_at_1_per_μm_eV": 2.42, "onset_above_band_gap_eV": 0.36, "onset_of_direct_absorption_at_10_per_μm_eV": 2.67, "direct_absorption_at_589_nm_per_μm": 0, "efficiency_of_an_ideal_solar_cell_0.5_μm_thick_by_direct_absorption_percent": 12.6}, "structure": {"cell": {"a": 4.482, "c": 22.826}, "sites": [["Tl", "4e", 0, 0, 0.1593], ["I", "4e", 0, 0, 0.4392], ["Br", "4e", 0, 0, 0.3014]], "relaxed_in": "r²SCAN+rVV10", "starting_structure": "a calculated one, made by putting other elements into a structure from the Materials Project or the Crystallography Open Database and relaxing it with the learned potential PET-OMat"}, "ground_state": {"method": "r²SCAN+rVV10", "program": "dft", "energy_above_hull_meV_per_atom": 13, "magnetic_order": "none"}, "notes_on_the_results": {"notes": ["Every transition is moved up by 0.63 eV, which without the coupling would make the least direct gap 2.60 eV, as in HSE06. The coupling narrows r²SCAN's least direct gap by 0.34 eV, to 1.63 eV, which the shift makes 2.26 eV. It narrows r²SCAN's band gap by 0.27 eV, and the same change turns the 2.33 eV in HSE06 into 2.06 eV.", "Some polarisation reaches 1 per μm at 2.40 eV, and at 2.54 eV all of them do, a spread of 0.15 eV. By axis, it is first reached at 2.54 eV across c and 2.40 eV along c.", "Up to 9 eV, the mean ε₂, smoothed by 0.1 eV, has peaks of 12 at 3.6 eV and 5.9 at 6.6 eV.", "The mean index rises by 0.5219 from 656 to 486 nm, for an Abbe number of 3.3, which doesn't count, since the crystal absorbs at or near those wavelengths.", "Sunlight (AM1.5G) offers 13.2 mA/cm² above the band gap of 2.06 eV, of which a film 500 nm thick on a mirror, with no reflection at its front, absorbs 7.8 by direct transitions. With only the radiative loss of a perfect absorber with that gap, a film's efficiency would be 12.6%.", "Without the coupling, by the same functional and shift, absorption would reach 1 per μm at 2.65 eV, which is 0.32 eV above its band gap of 2.33 eV; the index at 589 nm would be 2.66; a film's efficiency would be 8.6%.", "HSE06's own gap with the coupling is 2.17 eV, where this spectrum takes 2.06."]}, "run_times": {"this_property": ["r²SCAN single point, 2 runs (6 atoms): 6 s (243 k-points) and 9 s (49 k-points) on 4 vCPUs (Intel Xeon).", "r²SCAN single point with band energies, 3 runs (6 atoms, 49 k-points): from 9 s (bands at 23 k-points) to 14 s (bands at 11 k-points) on 4 vCPUs, summing to 35 s.", "HSE06 single point with band energies (6 atoms, 49 k-points, bands at 5 k-points): 13 s on 16 vCPUs (Intel Xeon 6975P-C).", "r²SCAN+SOC single point with band energies (6 atoms, 49 k-points, with a search for the band edges over many further k-points): 14 s on 4 vCPUs (Intel Xeon 6975P-C).", "r²SCAN+SOC single point with independent-particle optics (6 atoms, 64 k-points, 8,000-point k-mesh for the optics, 154 bands): 6.0 min on 16 vCPUs (Intel Xeon).", "r²SCAN single point with independent-particle optics (6 atoms, 64 k-points, 8,000-point k-mesh for the optics, 77 bands): 34 s on 16 vCPUs (AMD EPYC).", "r²SCAN single point with independent-particle optics (6 atoms, 100 k-points, 50-point k-mesh for the optics, 77 bands, k·p interpolation between the k-points): 23 s on 4 vCPUs (AMD EPYC).", "Together these used 1.9 vCPU-hours."]}}